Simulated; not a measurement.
{"formula": "MnTi(SO4)3", "space_group": "R3c", "property": "relaxed structure and formation energy", "method": {"name": "r²SCAN+U (U = 1.7 eV on Mn and 1.4 eV on Ti)", "program": "dft", "known_error": "On oxides and halides with a U in our tests, it missed measured formation enthalpies by 0.03 eV per atom and volumes by 1% on average. Its competing phases and elements may have used one too. Put on one zero, their energies agreed within 0.13 meV per atom in nine of ten, but about one magnetic run in fifty ended in another state."}, "notes": ["The hull is built from a list of measured and predicted phases of these elements, in the same method. Most of those were relaxed by a learned potential and then loosely by DFT, which in a few left the potential's cell as it was.", "The energies of the metals with a U, and of O₂, F₂ and Cl₂, each have a shift that is fitted to measured formation enthalpies.", "A label such as O1 counts that element's sites, in the structure's order.", "Our list of phases has no other structure of this formula, so none was compared.", "In our tests on oxides of divalent Mn or Ni, the gap in r²SCAN with a U was mostly too narrow, by up to 1.8 eV.", "r²SCAN+U can choose the wrong magnetic order, or give one to a crystal that really has none."], "structure": {"cell": {"a": 8.246, "c": 23.972}, "sites": [["Mn", "6a", 0, 0, 0.0097], ["Ti", "6a", 0, 0, 0.2057], ["S", "18b", 0.054, 0.3718, 0.2761], ["O", "18b", 0.039, 0.2352, 0.9616], ["O", "18b", 0.0778, 0.229, 0.5675], ["O", "18b", 0.0808, 0.2175, 0.2531], ["O", "18b", 0.1873, 0.446, 0.3249]], "relaxed_in": "r²SCAN+U (U = 1.7 eV on Mn and 1.4 eV on Ti)", "before_relaxation": {"source": "a guess, made by putting other elements into another crystal's structure, and relaxing or resizing it with learned potentials", "space_group": "R3c", "cell": {"a": 8.646, "c": 22.443}, "sites": [["Mn", "6a", 0, 0, 0], ["Ti", "6a", 0, 0, 0.2121], ["S", "18b", 0.0631, 0.3746, 0.2761], ["O", "18b", 0.0017, 0.2206, 0.9595], ["O", "18b", 0.0314, 0.2073, 0.5586], ["O", "18b", 0.0645, 0.2052, 0.2627], ["O", "18b", 0.1903, 0.455, 0.3275]]}}, "values": {"formation_energy_eV_per_atom": -1.932, "energy_above_hull_meV_per_atom": 0, "band_gap_eV": 1.91, "gap_is_direct": true, "least_direct_gap_eV": 1.91, "density_g_per_cm3": 2.76, "volume_Å3_per_atom": 13.84, "magnetic_order": "antiferromagnetic", "kind_of_order_is_decided_in_this_method": true, "net_moment_μB_per_formula_unit": 0.0, "dimensions_of_bonding": 3, "is_polar": true, "nearest_neighbours_Å": {"S–O": 1.45, "Ti–O": 1.94, "Mn–O": 2.14}, "neighbours": {"Mn": "6 O (3 at 2.14 and 3 at 2.16 Å)", "Ti": "6 O (3 at 1.94 and 3 at 1.97 Å) [TiO₆ octahedron]", "S": "4 O (2 at 1.45, 1 at 1.50 and 1 at 1.51 Å)", "O1 and O2": "1 S at 1.45 Å and 1 Mn at 2.14 to 2.16 Å (S–O–Mn 137 to 147°)", "O3 and O4": "1 S at 1.50 to 1.51 Å and 1 Ti at 1.94 to 1.97 Å (S–O–Ti 144 to 151°)"}, "lowest_mixture_of_other_formulas": [{"formula": "Ti(SO4)2", "space_group": "P-3", "share_of_atoms": 0.647, "formation_energy_eV_per_atom": -1.949, "structure_is_from": "our own calculations"}, {"formula": "MnSO4", "space_group": "Cmcm", "share_of_atoms": 0.353, "formation_energy_eV_per_atom": -1.848, "structure_is_from": "the Materials Project"}], "energy_above_that_mixture_meV_per_atom": -19}, "notes_on_the_results": {"notes": ["DFT reaches this structure both by itself and after a learned potential has taken the relaxation's first steps. No distortion of lower symmetry was looked for, except any that an order of spins or orbitals brings, so the crystal may be unstable against one.", "Through its 6 O, Mn shares corners with 6 S. Through its 6 O, Ti shares corners with 6 S. Through its 4 O, S shares corners with 2 Mn and 2 Ti.", "The formation energy is relative to Mn's fitted energy, Ti's fitted energy, orthorhombic S₈ and O₂'s fitted energy.", "Occupations of the d shells' natural orbitals, out of 1 for each spin, with U = 1.7 eV on Mn and 1.4 eV on Ti: Mn, majority 1.00, 0.99 × 4 and minority 0.07 × 2, 0.02 × 3; Ti, 0.26 × 2, 0.18, 0.17 × 2 in both spins.", "The band gap is direct, at the zone-boundary point k = (0, 0.5, 1). The valence bands are as high at a point near k = (0.27, 0.33, 0.93), to within 0.01 eV. Here k is in the reciprocal axes of the conventional cell."]}, "run_times": {"relaxation_and_ground_state": ["The learned potential PET-OMat, first guess at the structure, which DFT may not use (34 atoms): 14 s on 4 vCPUs (AMD EPYC).", "r²SCAN+U single point, 3 runs (34 atoms, 25 k-points, spin-polarised): from 29 s (light settings) to 37 s on 4 vCPUs (AMD EPYC), summing to 1.7 min.", "r²SCAN+U single point, 8 runs (spin-polarised): from 12 s (34 atoms, 36 k-points, light settings) to 52 s (68 atoms, 16 k-points, light settings) on 16 vCPUs (AMD EPYC), summing to 3.8 min.", "r²SCAN+U relaxation, 3 runs (34 atoms, spin-polarised): from 15 s (16 k-points, 2 steps) to 38 s (25 k-points, 9 steps) on 16 vCPUs (AMD EPYC), summing to 76 s.", "r²SCAN+U single point with band energies, 2 runs (34 atoms, 108 k-points, spin-polarised): 49 s (bands at 44 k-points) and 53 s (bands at 41 k-points) on 16 vCPUs (AMD EPYC).", "Together these used 1.9 vCPU-hours."]}}